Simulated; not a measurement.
{"formula": "Mg2Ru5B4", "space_group": "Pbam", "property": "phonon-limited electrical resistivity", "method": {"name": "Harmonic phonons and their coupling to the electrons by linear response in PBEsol, without spin–orbit coupling, and then the Boltzmann equation, whose result our own script scales to the converged plasma energy", "program": "dft", "known_error": "In our tests on 16 compounds, which were without spin–orbit coupling, it gave 0.45 to 1.6 times the measured resistivities, and typically 0.75 times."}, "notes": ["The mesh of phonons stands for a supercell 12 Å wide. The electrons' smearing of 0.4 eV, with which the phonons were calculated, can hide a weak charge-density wave. For the sums over the Fermi surface, the phonons and their coupling were interpolated onto a much denser mesh.", "The resistivity that is given without an axis is the inverse of the conductivity's mean over directions, the mean free path is a mean too, and the plasma energy a root mean square.", "In our tests on 19 superconductors, which were without spin–orbit coupling, λ in PBEsol missed the value inferred from experiment by a factor of 1.4 on average.", "It's in PBEsol since the DFT code's linear response in r²SCAN, as we've set it up, could have outlasted the time that we give a run."], "caution": "Some of these results are doubtful; see the notes after them.", "values": {"resistivity_300K_microohm_cm": 29, "resistivity_by_axis_300K_microohm_cm": {"a": 57, "b": 38, "c": 17}, "resistivity_rise_300K_percent_per_K": 0.4, "resistivity_77K_microohm_cm": 3.5, "resistivity_of_8nm_wire_along_best_of_three_axes_300K_microohm_cm": 26, "current_weighted_mean_free_path_300K_nm": 6.5, "drude_lifetime_300K_fs": 17, "electronic_thermal_conductivity_by_wiedemann_franz_300K_W_per_m_K": 25, "plasma_energy_eV": 3.2, "plasma_energy_by_axis_eV": {"a": 2.4, "b": 3.0, "c": 3.9}, "root_mean_square_fermi_speed_1e6_m_per_s": 0.33, "states_of_both_spins_at_fermi_level_per_eV_per_atom": 0.4, "electron_phonon_coupling_lambda": 0.29, "transport_electron_phonon_coupling": 0.28, "phonon_energy_below_which_half_of_the_transport_coupling_lies_meV": 22, "phonon_energy_below_which_half_of_the_resistivity_at_77K_lies_meV": 18}, "structure": {"cell": {"a": 8.358, "b": 9.993, "c": 2.947}, "sites": [["Mg", "4g", 0.1472, 0.1849, 0], ["Ru", "2b", 0, 0, 0.5], ["Ru", "4h", 0.1056, 0.7376, 0.5], ["Ru", "4h", 0.1554, 0.4521, 0.5], ["B", "4g", 0.0399, 0.5892, 0], ["B", "4g", 0.148, 0.8974, 0]], "relaxed_in": "r²SCAN", "starting_structure": "a measured one from the Crystallography Open Database"}, "ground_state": {"method": "r²SCAN", "program": "dft", "energy_above_hull_meV_per_atom": 0, "magnetic_order": "none"}, "notes_on_the_results": {"notes": ["The values aren't for the structure given, but for the one to which it relaxes again in PBEsol, where its volume is 1.0% smaller.", "In μΩ cm, the resistivity is 1207 times the transport coupling, λ_tr, over the square of the plasma energy in eV, times 0.89 for how fully 300 K excites the phonons, and times 0.98 for the rest: the current favours the states that scatter least, and the bands change within kT of the Fermi level. The rise with temperature and the value at 77 K are by Ziman's formula, which at 77 K lay 10 to 80% above the full Boltzmann equation in our tests.", "The wire is a square one along c, the best of three directions at right angles, whose walls scatter every electron diffusely. Wires in other directions may differ: in our two tests on cubic metals, they gave up to 7% more in NiAl, and about twice as much in ReO₃.", "The mean free path isn't scaled to the converged plasma energy, and its convergence with the mesh for the Fermi surface wasn't checked. With an eighth of the points on the mesh for the Fermi surface, the resistivity comes out within 1%, and the wire's differs by under 1%. The full mesh's density of states is within 3% of the converged one. The phonons' own mesh wasn't refined. At q = (0, 0, 0.5), q = (0, 0.5, 0), q = (0, 0.5, 0.5), q = (0.5, 0, 0), q = (0.5, 0, 0.5) and q = (0.5, 0.5, 0) in the reciprocal axes of the cell that is given, where a distortion would double the primitive cell, the phonons are merely interpolated, so an instability there could be missed."]}, "run_times": {"this_property": ["PBEsol single point (22 atoms, 40 k-points): 14 s on 4 vCPUs (Intel Xeon).", "PBEsol single point (22 atoms, 390 k-points): 11 s on 16 vCPUs (Intel Xeon).", "PBEsol relaxation (22 atoms, 162 k-points, 6 steps): 13 s on 16 vCPUs (Intel Xeon).", "PBEsol DFPT electron–phonon coupling with its ground state, Boltzmann resistivity and Eliashberg equations (22 atoms, 162 k-points, 6-point q-mesh, 3,072-point fine k- and q-mesh): 11 h on 60 vCPUs (Intel Xeon).", "Together these used 656 vCPU-hours."]}}